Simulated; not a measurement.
{"formula": "Lu2Br3", "space_group": "C2/m", "property": "relaxed structure and formation energy", "method": {"name": "r²SCAN+rVV10", "program": "dft", "known_error": "On crystals of molecules or chains in our tests, it missed measured formation enthalpies by 0.07 eV per atom and volumes by 3% on average. Its competing phases and elements may have used any of our builds. Put on one zero, their energies agreed within 0.13 meV per atom in nine of ten, but about one magnetic run in fifty ended in another state."}, "notes": ["The hull is built from a list of measured and predicted phases of these elements, in the same method. Most of those were relaxed by a learned potential and then loosely by DFT, which in a few left the potential's cell as it was.", "A label such as Lu1 counts that element's sites, in the structure's order.", "The formation energy is relative to hcp Lu (ferromagnetic in r²SCAN+rVV10, unlike the real metal; the moments lower that metal by about 25 meV per Lu atom) and solid Br₂."], "caution": "Some of these results are doubtful; see the notes after them.", "structure": {"cell": {"a": 16.807, "b": 3.763, "c": 9.995, "beta": 109.59}, "sites": [["Lu", "4i", 0.0831, 0, 0.4631], ["Lu", "4i", 0.4173, 0, 0.2452], ["Br", "4i", 0.1437, 0, 0.9668], ["Br", "4i", 0.2932, 0, 0.3703], ["Br", "4i", 0.4188, 0, 0.7532]], "relaxed_in": "r²SCAN+rVV10", "before_relaxation": {"source": "a calculated one from the Alexandria database", "space_group": "C2/m", "cell": {"a": 18.723, "b": 3.793, "c": 10.645, "beta": 110.68}, "sites": [["Lu", "4i", 0.0754, 0, 0.4685], ["Lu", "4i", 0.4244, 0, 0.2548], ["Br", "4i", 0.1355, 0, 0.9465], ["Br", "4i", 0.3118, 0, 0.3713], ["Br", "4i", 0.4251, 0, 0.7368]]}}, "values": {"formation_energy_eV_per_atom": -1.623, "energy_above_hull_meV_per_atom": 27, "cohesive_energy_eV_per_atom": 4.35, "band_gap_eV": 0.9, "gap_is_direct": false, "least_direct_gap_eV": 1.14, "density_g_per_cm3": 6.58, "volume_Å3_per_atom": 29.78, "magnetic_order": "none", "dimensions_of_bonding": 1, "is_polar": false, "nearest_neighbours_Å": {"Lu–Br": 2.75}, "neighbours": {"Lu1": "4 Br (2 at 2.86 and 2 at 2.88 Å) and 5 Lu (1 at 3.12, 2 at 3.46 and 2 at 3.47 Å)", "Lu2": "4 Br (1 at 2.75, 2 at 2.76 and 1 at 2.77 Å) and 4 Lu (2 at 3.46 and 2 at 3.47 Å)", "Br1": "2 Lu at 2.76 Å (86° apart)", "Br2": "3 Lu (1 at 2.77 and 2 at 2.88 Å)", "Br3": "3 Lu (1 at 2.75 and 2 at 2.86 Å)"}, "lowest_mixture_of_other_formulas": [{"formula": "LuBr3", "space_group": "C2/m", "share_of_atoms": 0.8, "formation_energy_eV_per_atom": -2.062, "structure_is_by_analogy": true}, {"formula": "Lu", "share_of_atoms": 0.2}], "energy_above_that_mixture_meV_per_atom": 27}, "notes_on_the_results": {"notes": ["DFT reaches this structure both by itself and after a learned potential has taken the relaxation's first steps. No distortion of lower symmetry was looked for, except any that an order of spins or orbitals brings, so the crystal may be unstable against one.", "Through its 4 Br, Lu1 shares edges with 2 Lu, and corners with 4 Lu (Lu–Br–Lu 76°). Through its 4 Br, Lu2 shares corners with 6 Lu (Lu–Br–Lu 76 to 86°).", "The strongest bonds, judged by their lengths, form chains, and the shortest contact between those is Br–Br at 3.80 Å.", "Another structure of this formula, one built by analogy with a form of Y₂Br₃, in space group C2/m too but with its atoms arranged differently, lies 5 meV per atom below the crystal. That structure has a formation energy of −1.628 eV per atom and 28.1 Å³ per atom, and is listed with 10 atoms in its primitive cell. On its own mesh of k-points, that structure's gap is 0.9 eV in r²SCAN+rVV10 (a full calculation, which looks between those k-points, may find it up to 1 eV narrower, or closed).", "No moments survive from a start with parallel spins.", "The band gap is indirect, from Γ to a point near k = (0, 0.44, 0.5). The least direct gap lies at a point near k = (0, 0.47, 0.5). Here k is in the reciprocal axes of the conventional cell.", "At its size, the gap in r²SCAN+rVV10 is typically 20 to 40% too narrow, by our tests, and can be under half the real one."]}, "run_times": {"relaxation_and_ground_state": ["The learned potential PET-MAD, first guess at the structure, which DFT may not use (10 atoms): 12 s on 4 vCPUs (AMD EPYC).", "r²SCAN+rVV10 single point, 2 runs (10 atoms, 36 k-points, spin-polarised): 22 to 24 s each on 4 vCPUs (Intel Xeon).", "r²SCAN+rVV10 single point, 2 runs (10 atoms, 192 k-points): 5 to 31 s each on 16 vCPUs.", "r²SCAN+rVV10 relaxation, 4 runs (10 atoms): from 3 s (36 k-points, 2 steps) to 11 s (60 k-points, 8 steps) on 16 vCPUs, summing to 30 s.", "r²SCAN+rVV10 single point with band energies, 2 runs (10 atoms, 90 k-points): 11 s (bands at 38 k-points) and 17 s (bands at 140 k-points) on 16 vCPUs (Intel Xeon).", "Together these used 29 vCPU-minutes."]}}